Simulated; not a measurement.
{"formula": "VFe5Al2", "space_group": "I4/mmm", "property": "relaxed structure and formation energy", "method": {"name": "r²SCAN", "program": "dft", "known_error": "On magnetic metals in our tests, it missed measured formation enthalpies by 0.08 eV per atom and volumes by 2% on average. Its competing phases and elements may have used any of our builds. Put on one zero, their energies agreed within 0.13 meV per atom in nine of ten, but about one magnetic run in fifty ended in another state."}, "notes": ["A learned potential took the relaxation's first steps, and DFT finished it. No distortion of lower symmetry was looked for, except any that an order of spins or orbitals brings, so the crystal may be unstable against one.", "The hull is built from a list of measured and predicted phases of these elements, in the same method. Most of those were relaxed by a learned potential and then loosely by DFT, which in a few left the potential's cell as it was.", "In our tests the cohesive energies of 22 transition metals missed by 0.4 eV per atom on average, and a compound carries its elements' errors in proportion.", "The states at the Fermi level are averaged over about 0.1 eV.", "A label such as Fe1 counts that element's sites, in the structure's order.", "The formation energy is relative to bcc V, ferromagnetic bcc Fe and fcc Al.", "Our list of phases has no other structure of this formula, so none was compared.", "r²SCAN puts the magnetic metals Cr, Fe and Co too low in energy beside many of their compounds, so one that has been made can seem unstable, most of all where that element is among its competing phases. In our tests, the formation energies of CoSb, Co₂P, Zr₂Co, HfCo₂, FeGe, FeSi and Cr₃Si lay about 0.1 to 0.2 eV per atom above measured ones, but those of Pt's alloys with Cr or Fe (CrPt₃, FePt, FePt₃ and Fe₃Pt) lay about as far below.", "r²SCAN can give a metal moments that are too large, or that the real one lacks, and can choose the wrong order."], "values": {"formation_energy_eV_per_atom": -0.134, "energy_above_hull_meV_per_atom": 92, "cohesive_energy_eV_per_atom": 4.53, "band_gap_eV": 0.0, "states_at_fermi_level_per_eV_per_atom": 0.6, "unenhanced_sommerfeld_coefficient_mJ_per_K2_per_mol_of_atoms": 1.42, "density_g_per_cm3": 6.38, "volume_Å3_per_atom": 12.49, "magnetic_order": "ferrimagnetic", "kind_of_order_is_decided_in_this_method": true, "net_moment_μB_per_formula_unit": 10.81, "dimensions_of_bonding": 3, "is_polar": false, "nearest_neighbours_Å": {"Fe–Fe": 2.51, "V–Fe": 2.51, "Fe–Al": 2.54}, "neighbours": {"V": "12 Fe (8 at 2.51 and 4 at 3.02 Å) and 2 Al at 2.78 Å", "Fe1": "8 Fe at 2.51 Å, 2 Al at 2.69 Å and 4 V at 3.02 Å", "Fe2": "2 V at 2.51 Å, 4 Fe (2 at 2.51, 1 at 2.65 and 1 at 2.82 Å) and 4 Al (2 at 2.54 and 2 at 2.58 Å)", "Al": "9 Fe (4 at 2.54, 4 at 2.58 and 1 at 2.69 Å) and 1 V at 2.78 Å"}, "shortest_distances_of_other_pairs_Å": {"Al–Al": 3.02}, "lowest_mixture_of_other_formulas": [{"formula": "Fe3Al", "space_group": "R-3m", "share_of_atoms": 0.5, "formation_energy_eV_per_atom": -0.188, "structure_is_from": "our own calculations"}, {"formula": "Fe2VAl", "space_group": "Fm-3m", "share_of_atoms": 0.5, "formation_energy_eV_per_atom": -0.264, "structure_is_from": "the Materials Project"}], "energy_above_that_mixture_meV_per_atom": 92}, "structure": {"cell": {"a": 4.275, "c": 10.939}, "sites": [["V", "2a", 0, 0, 0], ["Fe", "2b", 0, 0, 0.5], ["Fe", "8g", 0, 0.5, 0.121], ["Al", "4e", 0, 0, 0.2537]], "relaxed_in": "r²SCAN", "before_relaxation": {"source": "a calculated one from the Alexandria database", "space_group": "I4/mmm", "cell": {"a": 4.015, "c": 11.422}, "sites": [["V", "2a", 0, 0, 0], ["Fe", "2b", 0, 0, 0.5], ["Fe", "8g", 0, 0.5, 0.1207], ["Al", "4e", 0, 0, 0.2506]]}}, "run_times": {"relaxation_and_ground_state": ["The learned potential PET-OMat, first guess at the structure, which DFT may not use (8 atoms): 6 s on 4 vCPUs (AMD EPYC).", "r²SCAN single point, 2 runs (8 atoms, spin-polarised): 21 s (100 k-points) and 39 s (512 k-points, light settings) on 4 vCPUs (Intel Xeon).", "r²SCAN relaxation, 5 runs (spin-polarised): from 4 s (8 atoms, 400 k-points, 2 steps) to 22 s (16 atoms, 200 k-points, 8 steps) on 16 vCPUs, summing to 72 s.", "r²SCAN single point, 14 runs (8 atoms): from 8 s (512 k-points, light settings) to 65 s (512 k-points, spin-polarised, light settings) on 4 vCPUs (Intel Xeon), summing to 5.1 min.", "r²SCAN single point, 13 runs (16 atoms, spin-polarised): from 6 s to 18 s (both of those: 256 k-points, light settings) on 16 vCPUs, summing to 2.2 min.", "r²SCAN single point with band energies (8 atoms, 864 k-points, bands at 199 k-points, spin-polarised): 7 s on 16 vCPUs (AMD EPYC).", "Together these used 81 vCPU-minutes."]}}